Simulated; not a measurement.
{"formula": "CaZn2", "space_group": "Fd-3m", "property": "electric field gradients and quadrupole couplings", "method": {"name": "r²SCAN", "program": "dft", "known_error": "In our tests on 74 crystals, 83 quadrupole couplings of various elements lay typically 10% from the measured ones, and within 25% four times in five, though small ones can be far off."}, "notes": ["The gradients are for atoms at rest. Vzz is the tensor's principal value of largest size. A coupling is the size of eQVzz/h, for the isotope's tabulated quadrupole moment Q (Stone, IAEA, INDC(NDS)-0833, 2021)."], "caution": "Some of these results are doubtful; see the notes after them.", "values": {"sites": {"Ca": {"Vzz_1e21_V_per_m2": 0.0}, "Zn": {"Vzz_1e21_V_per_m2": 0.68, "asymmetry": 0.0, "Vzz_axis": "along ⟨111⟩", "isotope": "67Zn", "quadrupole_coupling_size_MHz": 2.01, "highest_NQR_line_MHz": 0.604}}}, "structure": {"origin_choice": 2, "cell": {"a": 7.778}, "sites": [["Ca", "8a", 0.125, 0.125, 0.125], ["Zn", "16d", 0.5, 0.5, 0.5]], "relaxed_in": "r²SCAN", "starting_structure": "a calculated one from the Open Quantum Materials Database"}, "ground_state": {"method": "r²SCAN", "program": "dft", "energy_above_hull_meV_per_atom": 41, "magnetic_order": "none"}, "notes_on_the_results": {"notes": ["At Zn, a coarser mesh of k-points changes the gradient by 8%.", "Among the atoms of Zn, Vzz lies along 4 different directions.", "The remaining notes are on the crystal's structure and ground state.", "The crystal lies 41 meV per atom above another structure of this formula, one from the Materials Project in space group Imma."]}, "run_times": {"this_property": ["r²SCAN single point with electric field gradients, 2 runs (6 atoms): 12 s (12×12×12 k-mesh) and 18 s (15×15×15 k-mesh) on 4 vCPUs (Intel Xeon)."]}}